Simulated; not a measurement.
{"what": "The passage of one Mn atom through monolayer 1T-PtS₂ with two S vacancies, one in each face and as close as they can be.", "series": ["Metals through monolayer 1T-PtS₂ with two S vacancies, one in each face and as close as they can be (the metal changes)", "Mn through openings in monolayer 1T-PtS₂ (the opening changes)", "Mn through sheets with two chalcogen vacancies, one in each face and as close as they can be (the sheet changes)"], "method": "Plane-wave PAW DFT in our DFT code, with a smooth cutoff about 570 eV, Gaussian smearing of 0.01 eV, a dipole correction and a search for lower electronic states at each minimum and top. Structures, and every value that names no other method, are from r²SCAN+rVV10 on Γ alone, at its own lattice constant. The values of HSE06+rVV10, rev-vdW-DF2, RPBE are single points at those structures, and not their own minima or saddles. HSE06's rVV10 has our DFT code's own fitted damping. RPBE has no dispersion. Each value under energies includes the change that r²SCAN+rVV10 gave on a Γ-centred 3×3 k-mesh. The periodic cell is neutral, with one guest, and the sheet free-standing, with no substrate, metal film or field. Energies are static, with no zero-point or thermal terms, and with collinear spin and no spin–orbit coupling.", "search": "The learned potential PET-MAD-S 1.6 proposed the structures: it dropped the atom on up to ten spots of each face (or of one, where they're alike) and put it at 16 random places in the sheet, all within 3.3 Å of the defect's middle, and relaxed 14 ways through, of which 3 had their minima relaxed in DFT. The minima and tops given here were then relaxed in r²SCAN+rVV10, with every atom free and the cell fixed, the tops by a climbing elastic band. The atom was also dropped into the widest channel in r²SCAN+rVV10 itself. The path is the lowest over all those hops, which may be joined through copies by symmetry. Hops that looked far lower than the highest weren't climbed. No path was tried on which the atom stays behind in place of one of the sheet's, so a lower route may exist. As the faces are alike, r²SCAN+rVV10 also climbed a band, with no proposal, from one or more of the stops on the lowest path found until then to the same stop turned over, so that the way out could be a copy of the way in.", "lab_check": "The barriers are unchecked, as we found no measured one for a metal's passage through a known opening. Against related measurements, mostly on supported sheets or bulk crystals, r²SCAN+rVV10 missed two of our marks. Taking a top under the free atom's energy plus 0.3 eV as passable, it gave 4 of 5 reported outcomes (3 of them inferred with DFT's help), but not the only one that was blocked, Au at bilayer silica. For K on graphene it gave a binding 46% (0.46 eV) stronger, and a height just over 7% lower, than those on graphite, against marks of 25% and 7%. It met our marks on 6 bond lengths in graphene's holes (1.2% off on average; 4 are EXAFS fits of N-doped carbon powders) and on adatoms' sites and magnetism (5 of 6 right, but not Co's site).", "known_errors": "The search can miss a lower path or minimum. A second one, with other random starts and twice the effort, moved 5 of 58 random cases' barriers by over 0.1 eV: one down by 0.4 eV (53%), and four up by 8 to 14%. Another learned potential led DFT to a barrier over 0.1 eV lower in 2 of 27 (by 4 to 5%), and to such a deeper minimum in 1 of 28 (by 7% of its binding). Cells about twice as large moved 10 barriers by 0.05 eV on average (1.5% of their mean, but 45% of the smallest), and their binding energies by up to 7%, though the cases that depend most on the k-mesh weren't among them. In 4 cases VASP, on the same structures, differed by up to 0.02 eV in the barrier (at most 8%) and up to 0.13 eV in the binding energy (29% of that one).", "definitions": "A minimum counts if the guest has pulled none of the sheet's atoms from its place and lies within 4.1 Å of the defect's axis, or else only where no other was found. A landing is the lowest such one that an atom dropped from that side relaxed into, which can lie within the sheet, or at which the proposed paths stopped at over 1.8 Å from the middle on that side, if the way from there has the same top. A barrier is the path's top over that landing, so it leaves out the energy to get away again afterwards. The binding energy is the free atom's and the empty sheet's, less that of the deepest minimum that counts, which needn't lie on the path. A height is over the sheet's middle plane, as that lies about the atom. The solid metal is Mn started in its antiferromagnetic γ form, which in r²SCAN+rVV10 slides to bcc.", "empty_sheet": {"cell": "Pt16S30", "unstrained_lattice_constant_A": 3.524, "faces_are_alike": true, "widest_straight_channel_radius_to_the_nuclei_A": 1.9, "cell_moment_muB": {"r²SCAN+rVV10": 0.0, "HSE06+rVV10": 0.0, "rev-vdW-DF2": 0.0, "RPBE": 0.0}, "highest_filled_and_lowest_empty_level_from_the_upper_vacuum_eV": {"r²SCAN+rVV10": [-6.14, -5.29], "HSE06+rVV10": [-6.33, -5.17]}, "about": "This is the lowest form that was found from starts near the plain cut. One whose atoms have hopped to other sites could be lower.", "largest_move_as_the_opening_relaxed_A": 0.17}, "free_atom_moment_muB": {"r²SCAN+rVV10": 5.0, "HSE06+rVV10": 5.0, "rev-vdW-DF2": 5.0, "RPBE": 5.0}, "outcome": "A trap lies on the path, out of which the atom has to climb about 1.3 eV in r²SCAN+rVV10, more than the barrier from above.", "energies": {"barrier_from_above_eV": {"r²SCAN+rVV10": 0.83, "HSE06+rVV10": 1.03, "rev-vdW-DF2": 0.7, "RPBE": 0.77}, "binding_energy_eV": {"r²SCAN+rVV10": 4.11, "HSE06+rVV10": 3.78, "rev-vdW-DF2": 3.83, "RPBE": 3.16}, "top_over_the_free_atom_eV": {"r²SCAN+rVV10": -3.28, "HSE06+rVV10": -2.75, "rev-vdW-DF2": -3.13, "RPBE": -2.39}, "deepest_minimum_over_the_solid_metal_eV": {"r²SCAN+rVV10": -0.66}, "top_over_the_solid_metal_eV": {"r²SCAN+rVV10": 0.17}}, "agreement": {"barrier_from_above": "The 4 functionals span 0.33 eV (40% of r²SCAN+rVV10's value), and agree on the sign.", "binding_energy": "The 4 functionals span 0.95 eV (23% of r²SCAN+rVV10's value), and agree on the sign.", "top_over_the_free_atom": "The 4 functionals span 0.89 eV (27% of r²SCAN+rVV10's value), and agree on the sign."}, "landing_from_above": {"height_A": 1.41, "nearest_neighbours_A": {"Pt": [2.45, 2.45, 2.45]}, "guest_hirshfeld_moment_muB": 4.06, "guest_bader_charge_e": 0.95, "largest_move_of_a_sheet_atom_A": 0.16, "cell_moment_muB": {"r²SCAN+rVV10": 3.0, "HSE06+rVV10": 3.0, "rev-vdW-DF2": 3.0, "RPBE": 3.0}, "highest_filled_and_lowest_empty_level_from_the_upper_vacuum_eV": {"r²SCAN+rVV10": [-5.87, -4.93], "HSE06+rVV10": [-6.06, -4.81]}}, "top_of_the_path": {"height_A": 0.17, "nearest_neighbours_A": {"S": [2.24, 2.25, 2.29], "Pt": [2.39, 2.71, 2.85]}, "guest_hirshfeld_moment_muB": 3.62, "guest_bader_charge_e": 1.16, "sheet_bonds_opened": ["Pt–S from 2.41 to 3.58 Å", "Pt–S from 2.41 to 4.22 Å", "Pt–S from 2.35 to 3.03 Å"], "sheet_bonds_made": ["Pt–Pt from 3.18 to 2.49 Å", "Pt–Pt from 3.39 to 2.61 Å"], "largest_move_of_a_sheet_atom_A": 1.3, "cell_moment_muB": {"r²SCAN+rVV10": 3.0, "HSE06+rVV10": 3.0, "rev-vdW-DF2": 3.0, "RPBE": 3.0}, "highest_filled_and_lowest_empty_level_from_the_upper_vacuum_eV": {"r²SCAN+rVV10": [-5.8, -5.44], "HSE06+rVV10": [-6.28, -5.36]}, "energy_of_bending_the_sheet_alone_eV": 3.13}, "lower_minimum_with_an_atom_of_the_sheet_out_of_its_place": {"under_the_deepest_that_counts_eV": 0.4, "height_A": -0.17, "from_the_axis_A": 1.95, "nearest_neighbours_A": {"S": [2.32, 2.34, 2.35, 2.37], "Pt": [2.4]}, "sheet_bonds_opened": ["Pt–S from 2.41 to 3.40 Å", "Pt–S from 2.41 to 4.74 Å", "Pt–S from 2.35 to 3.29 Å", "Pt–S from 2.35 to 3.22 Å"], "sheet_bonds_made": ["Pt–Pt from 3.18 to 2.55 Å", "Pt–Pt from 3.39 to 2.55 Å"]}, "path": {"about": "From above to below, in r²SCAN+rVV10, without the finer mesh. Energies count from the landing from above, and the images' include the smearing's entropy.", "steps": [{"minimum_eV": 0.0, "height_A": 1.41, "nearest_neighbours_A": {"Pt": [2.45, 2.45, 2.45]}}, {"hop": "climbed", "top_eV": 0.65, "images_height_A": [1.41, 1.45, 1.47, 1.48, 1.4], "images_eV": [0.0, 0.3, 0.65, 0.41, 0.22], "images_cell_moment_muB": [3.0, 3.0, 3.0, 5.0, 5.0]}, {"minimum_eV": 0.22, "height_A": 1.4, "nearest_neighbours_A": {"S": [2.35, 2.6], "Pt": [2.49, 2.64, 2.89]}}, {"hop": "a copy of another by symmetry", "top_eV": 0.79, "images_height_A": [1.4, 1.28, 1.16, 0.77, 0.43, 0.17], "images_eV": [0.22, 0.38, 0.79, 0.18, -0.25, -0.4], "images_cell_moment_muB": [5.0, 5.0, 3.0, 3.0, 3.0, 3.0]}, {"minimum_eV": -0.4, "height_A": 0.17, "nearest_neighbours_A": {"S": [2.32, 2.34, 2.35, 2.37], "Pt": [2.4]}}, {"hop": "climbed", "top_eV": 0.91, "images_height_A": [0.17, 0.45, 0.85, 0.86, 0.71, 0.52, 0.17, -0.22, -0.17], "images_eV": [-0.4, -0.22, 0.4, 0.39, 0.57, 0.74, 0.91, -0.18, -0.4], "images_cell_moment_muB": [3.0, 3.0, 5.0, 5.0, 5.0, 3.0, 3.0, 3.0, 3.0]}, {"minimum_eV": -0.4, "height_A": -0.17, "nearest_neighbours_A": {"S": [2.32, 2.34, 2.35, 2.37], "Pt": [2.4]}}, {"hop": "climbed", "top_eV": 0.79, "images_height_A": [-0.17, -0.43, -0.77, -1.16, -1.28, -1.4], "images_eV": [-0.4, -0.25, 0.18, 0.79, 0.38, 0.22], "images_cell_moment_muB": [3.0, 3.0, 3.0, 3.0, 5.0, 5.0]}, {"minimum_eV": 0.22, "height_A": -1.4, "nearest_neighbours_A": {"S": [2.35, 2.6], "Pt": [2.49, 2.64, 2.89]}}, {"hop": "a copy of another by symmetry", "top_eV": 0.65, "images_height_A": [-1.4, -1.48, -1.47, -1.45, -1.41], "images_eV": [0.22, 0.41, 0.65, 0.3, 0.0], "images_cell_moment_muB": [5.0, 5.0, 3.0, 3.0, 3.0]}, {"minimum_eV": 0.0, "height_A": -1.41, "nearest_neighbours_A": {"Pt": [2.45, 2.45, 2.45]}}], "crosses_this_far_from_the_axis_A": 1.9, "higher_paths_tops_eV": [1.0, 1.0, 1.0]}, "structures": {"about": "Cartesian positions in Å, from r²SCAN+rVV10, of the guest and of 24 of the sheet's atoms about its way.", "cell": [[14.094, 0.0, 0.0], [-7.047, 12.206, 0.0], [0.0, 0.0, 16.0]], "empty": ["Pt -0.80 1.38 0.00", "Pt -2.62 4.54 0.00", "S -0.84 3.47 1.19", "S -2.58 2.47 -1.19", "Pt 0.80 -1.38 0.00", "S 2.58 -2.47 1.19", "S 0.84 -3.47 -1.19", "Pt 2.59 1.50 -0.08", "S 4.33 0.50 1.22", "S 2.55 -0.49 -1.29", "Pt 0.87 4.53 -0.05", "S 2.60 3.50 1.22", "S 0.85 2.45 -1.29", "S -0.89 5.57 -1.29", "S -6.16 0.50 1.25", "S 4.42 2.55 -1.22", "S -4.42 -2.55 1.22", "Pt -4.35 1.51 0.05", "S -2.55 0.49 1.29", "S -4.33 -0.50 -1.22", "S -4.38 3.56 1.29", "Pt -2.59 -1.50 0.08", "S -0.85 -2.45 1.29", "S -2.60 -3.50 -1.22"], "landing_from_above": ["Mn 0.94 0.55 1.43", "Pt -0.89 1.44 0.07", "Pt -2.64 4.56 -0.01", "S -0.87 3.53 1.21", "S -2.70 2.54 -1.28", "Pt 0.81 -1.49 0.07", "S 2.62 -2.52 1.21", "S 0.85 -3.61 -1.27", "Pt 2.65 1.53 -0.02", "S 4.39 0.50 1.23", "S 2.54 -0.49 -1.22", "Pt 0.87 4.55 -0.03", "S 2.63 3.55 1.23", "S 0.84 2.45 -1.22", "S -0.88 5.58 -1.28", "S -6.16 0.49 1.26", "S 4.52 2.61 -1.31", "S -4.43 -2.56 1.23", "Pt -4.39 1.52 0.03", "S -2.62 0.50 1.30", "S -4.33 -0.50 -1.22", "S -4.39 3.56 1.27", "Pt -2.59 -1.50 0.08", "S -0.88 -2.52 1.30", "S -2.60 -3.50 -1.22"], "top_of_the_path": ["Mn -1.65 2.20 0.27", "Pt 0.23 0.73 0.46", "Pt -2.71 4.67 0.02", "S -0.97 3.92 1.54", "S -2.92 2.75 -1.48", "Pt 0.91 -1.60 -0.10", "S 2.61 -2.52 1.15", "S 0.85 -3.67 -1.36", "Pt 2.66 1.54 -0.11", "S 4.36 0.50 1.20", "S 2.63 -0.50 -1.33", "Pt 0.83 4.58 0.08", "S 2.62 3.51 1.25", "S 0.69 2.43 -1.03", "S -0.90 5.61 -1.21", "S -6.13 0.50 1.26", "S 4.47 2.57 -1.26", "S -4.45 -2.58 1.24", "Pt -4.42 1.55 0.00", "S -2.65 0.44 1.33", "S -4.36 -0.49 -1.24", "S -4.46 3.60 1.26", "Pt -2.61 -1.51 0.02", "S -0.83 -2.51 1.17", "S -2.64 -3.51 -1.27"]}, "run_times": ["relaxation with r²SCAN+rVV10 in our DFT code (3 atoms): 8 s on 8 vCPUs (AMD EPYC).", "starting structures, relaxed by the learned potential PET-MAD-S 1.6 (46 atoms): 41 s on 4 vCPUs (AMD EPYC).", "r²SCAN+rVV10 relaxations in our DFT code, with searches for lower electronic states, 30 runs (46 to 47 atoms): 76 to 592 s each on 16 vCPUs (AMD EPYC, AMD EPYC 9755, Intel Xeon).", "a search for resting places and paths, by the learned potential PET-MAD-S 1.6 (47 atoms): 813 s on 8 vCPUs (Intel Xeon).", "r²SCAN+rVV10 climbing elastic band in our DFT code, with a search for lower electronic states at its top, 9 runs (47 atoms): 790 to 2,373 s each on 16 vCPUs (AMD EPYC, AMD EPYC 9755, Intel Xeon).", "single points in our DFT code, with searches for lower electronic states, by r²SCAN+rVV10, rev-vdW-DF2, RPBE, 4 runs (1 to 47 atoms): 75 to 737 s each on 16 vCPUs (AMD EPYC, Intel Xeon).", "HSE06+rVV10 single point in our DFT code, started from r²SCAN+rVV10's, with searches for lower electronic states (47 atoms): 527 s on 16 vCPUs (AMD EPYC).", "HSE06+rVV10 single point in our DFT code, started from r²SCAN+rVV10's, with searches for lower electronic states (47 atoms): 25 s on one H100.", "single points in our DFT code, with searches for lower electronic states, by r²SCAN+rVV10 (46 atoms): 257 s on 16 vCPUs (Intel Xeon).", "HSE06+rVV10 single point in our DFT code, started from r²SCAN+rVV10's, with searches for lower electronic states, 2 runs (1 to 46 atoms): 17 to 42 s each on one H200.", "r²SCAN+rVV10 relaxation of the solid metal in our DFT code (2 atoms): 33 s on 8 vCPUs (AMD EPYC)."]}